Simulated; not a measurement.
{"material": "amorphous Co₇₅Ga₁₂Zr₇B₆", "nominal_atomic_percent": {"B": 6.0, "Co": 75.0, "Ga": 12.0, "Zr": 7.0}, "how_its_cells_were_made": "The learned potential PET-OMat-S 1.0 cooled 4 melts of about 100 atoms (starting temperature 2800 to 3300 K) at 76 to 91 K/ps, with its pressure corrected to DFT's, to 45% of their starting temperature, and then to 300 K in a few ps. VASP, in r²SCAN at one k-point, with collinear spin from a ferromagnetic start, then relaxed each glass's atoms and volume at 0 K. So fast a quench leaves more disorder than a real glass has, and the composition may really crystallise or unmix.", "cell": "Number 3 of 4. One cell's values scatter about the glass's.", "atoms_in_the_cell": {"B": 6, "Co": 74, "Ga": 12, "Zr": 7}, "structure": {"method": "A learned potential's quench, relaxed in r²SCAN by VASP.", "cubic_cell_side_angstrom": 10.522, "positions_angstrom": {"B": [[3.54, 5.61, 6.81], [4.37, 4.18, 6.13], [6.44, 5.72, 3.97], [3.73, 0.43, 1.71], [6.42, 2.67, 2.58], [3.06, 3.56, 1.35]], "Co": [[7.98, 6.0, 10.28], [6.32, 4.63, 9.16], [6.84, 0.69, 7.39], [6.9, 8.23, 1.02], [7.41, 8.79, 7.52], [2.16, 9.29, 1.28], [8.96, 1.47, 10.15], [0.42, 2.89, 0.09], [5.33, 9.38, 6.58], [3.59, 1.2, 3.61], [10.19, 0.94, 1.93], [2.1, 1.7, 1.66], [5.65, 7.15, 2.86], [6.93, 3.81, 0.92], [3.35, 0.29, 10.25], [0.8, 0.53, 10.38], [7.66, 5.87, 2.15], [3.76, 3.97, 8.25], [1.64, 10.51, 3.58], [9.82, 10.29, 4.29], [5.55, 10.38, 0.99], [5.18, 9.51, 8.9], [5.5, 2.79, 7.02], [4.64, 2.27, 1.62], [4.09, 7.83, 4.68], [9.87, 5.09, 0.83], [9.18, 1.44, 6.04], [1.63, 5.59, 3.87], [2.24, 7.28, 10.35], [3.22, 9.88, 5.37], [2.14, 4.93, 10.37], [8.59, 8.02, 9.38], [4.0, 9.3, 2.79], [4.42, 5.56, 4.69], [3.08, 3.67, 3.4], [0.88, 0.77, 6.05], [9.87, 5.07, 3.17], [0.81, 6.79, 1.7], [2.03, 6.2, 8.08], [2.86, 2.56, 10.02], [8.38, 5.94, 4.74], [2.22, 7.02, 5.81], [6.4, 7.15, 5.61], [9.12, 9.8, 0.5], [8.42, 1.7, 3.55], [7.84, 2.95, 7.49], [8.95, 3.73, 5.35], [4.19, 0.84, 7.87], [0.05, 7.56, 7.56], [10.06, 2.19, 8.24], [5.8, 6.14, 0.62], [6.61, 4.52, 5.6], [7.08, 2.19, 5.34], [9.17, 7.49, 1.27], [5.15, 3.05, 4.31], [5.22, 0.79, 5.51], [10.37, 7.31, 3.91], [4.31, 7.43, 7.08], [0.0, 6.25, 9.48], [0.03, 9.11, 2.31], [7.36, 1.36, 1.26], [1.22, 4.21, 1.94], [2.25, 4.52, 5.84], [9.12, 3.08, 1.73], [5.96, 0.86, 3.29], [7.6, 3.98, 3.47], [7.61, 10.31, 5.31], [4.52, 4.27, 0.17], [5.37, 4.6, 2.53], [8.09, 7.86, 3.45], [2.02, 8.14, 3.56], [0.39, 3.19, 6.36], [5.52, 5.48, 7.27], [4.07, 6.21, 9.34]], "Ga": [[4.39, 8.35, 0.36], [0.9, 8.98, 5.7], [5.98, 9.14, 4.11], [8.88, 8.2, 5.76], [7.29, 10.19, 9.67], [8.71, 3.79, 9.59], [0.1, 5.64, 5.86], [6.23, 7.25, 8.88], [1.18, 3.99, 8.43], [7.98, 10.01, 2.58], [1.76, 1.17, 8.31], [0.38, 8.61, 10.08]], "Zr": [[2.56, 8.96, 8.19], [3.38, 6.25, 2.02], [3.01, 2.15, 5.94], [5.73, 2.07, 9.63], [0.52, 2.55, 3.88], [9.71, 10.12, 7.94], [8.31, 5.83, 7.48]]}}, "density": {"method": "The volume that VASP's r²SCAN gave after the learned potential's quench.", "known_error": "Against 31 measured amorphous metals it was 3% high on average, and its root-mean-square error in a change was 9%.", "g_per_cm3": 8.41}}